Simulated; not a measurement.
{"material": "amorphous SiO₂/largely crystalline HfO₂ with an oxide layer of 75% Al and 25% Y", "family": "dipole layers between amorphous silica and largely crystalline hafnia", "design": {"dopant": "Al", "codopant": "Y", "share": 25}, "added_cations_1e14_per_cm2": {"Al": 5.44, "Y": 1.81}, "method": "Learned potentials made this structure. NEP89 quenched the two films, and PET-MAD relaxed them, and then, with every mass set to 25 u, melted the middle of the stack at 5000 K, held it at 3200 K for 4.5 ps, cooled it to 1400 K in 9 ps and then to 100 K, and relaxed it. r²SCAN at 500 eV (PAW, Γ point, dipole correction) then relaxed it for up to 12 steps, towards 0.12 eV/Å. Atoms tagged 0 stayed where the potentials put them, and those tagged 2 moved as one body. The undoped stacks' and crystalline oxides' values were calculated beforehand in the DFT code, with the same PAW files. A threshold shift is the vacuum step of a blank, which is the same stack with a layer of HfO₂, less this stack's.", "check_against_measurements": "This method missed its check: for six elements, differences between mean shifts were 0.32 V off, where 0.25 was allowed and predicting no change gives 0.44. That supports a large change's direction, and not its size. The other quantities are unchecked. Measured with Al alone, in other stacks: +40 mV for each 10¹⁴/cm² (Suarez-Segovia et al., IEEE Electron Device Letters), and +0.12 V for 0.56 nm of its oxide (Zheng et al., IEEE Transactions on Electron Devices, 2022). Measured with Y alone, in other stacks: −0.14 V for 0.1 nm of its oxide, and −0.22 V for 0.7 nm (Zheng et al., IEEE Transactions on Electron Devices, 2022).", "limits": "There is no silicon channel, gate metal or fixed charge, and the layer was put at the interface by hand. The potentials have no explicit long-range electrostatics. PET-MAD's energies favour large dipoles more than r²SCAN's do, so it probably exaggerates differences between layers. The slab's free faces can set its gap. The melt's height is fixed by an assumed volume for each oxide, which the added thickness mostly repeats.", "note": "This is one small glass. Its step scatters from glass to glass by 0.6 to 1.2 V, depending on the layer, so only the mean of many is a prediction. A state's shares are as the DFT code divides it among the atoms, and another division would give other shares.", "zero_of_the_shifts": "The blank only adds HfO₂ to HfO₂, which should shift nothing, yet its vacuum step lies 0.26 ± 0.05 V from that of the stack with no layer, for an unknown cause. So the zero of these shifts is unsure by about that much, and those from the blank were mostly more negative than the measured ones. This layer's mean shift is negative from the blank and positive from the stack with no layer, so the calculation doesn't show which way it moves a threshold.", "threshold_shift_of_all_cells_V": {"mean": -0.074, "standard_error": 0.081, "cells": 128, "mean_from_the_stack_with_no_layer": 0.19}, "r2SCAN": {"vacuum_step_hafnia_less_silica_eV": -1.518, "slab_gap_eV": 4.248, "highest_filled_state_shares": {"O": 0.95, "Si": 0.02, "Hf": 0.01, "Al": 0.01, "Y": 0.0}, "lowest_empty_state_shares": {"O": 0.4, "Si": 0.0, "Hf": 0.6, "Al": 0.0, "Y": 0.0}, "threshold_shift_V": 0.129, "largest_force_left_eV_per_angstrom": 0.114, "dopants": {"Al": {"effective_coordination_number": 3.79, "oxygen_bond_angstrom": 1.756, "share_of_its_oxygens_on_Si": 0.65, "share_of_its_oxygens_on_Hf": 0.3}, "Y": {"effective_coordination_number": 5.38, "oxygen_bond_angstrom": 2.309, "share_of_its_oxygens_on_Si": 0.5, "share_of_its_oxygens_on_Hf": 0.5}}, "Si_O_Si_bridges": 40, "oxygens_on_one_Si": 16, "O_O_bonds": 0}, "structure_from_the_learned_potentials": {"cell_angstrom": [10.5, 10.5, 29.0], "elements": "O O O Si O O Si Si O O O O O O Si O O Si Si O O O Si O O Si Si Si Si O O O Si Si O O O O O O O O O Si O Si O O O O O O Si Si Si O Si O Si O Si O O Si O Si Si O O O O O O O Hf O O O Hf O O O Hf O O O O Hf Hf Hf O Hf Hf Hf O Hf Hf O Hf O Hf Hf O O O Hf Hf O O O O O Hf O O O Hf O O O Hf Hf O Hf O Hf Hf O O O O O O O O O Hf O O O O O O O Al O Al Y O O O O O O Al O O O Al O Al Y Al O", "tags": "00101011101100111000011000001111010101111000110011001100011111110000110021212221121112122211212111211121221221111212221222212111111222112222121211111111111111111111", "positions_angstrom": [[1.993, 1.491, 9.093], [4.124, 2.274, 7.696], [2.789, 9.98, 13.178], [9.264, 4.665, 6.172], [9.103, 8.894, 10.331], [5.684, 2.677, 5.664], [4.464, 9.954, 9.819], [5.085, 4.515, 9.993], [8.15, 0.699, 10.636], [8.797, 4.752, 7.726], [3.69, 7.451, 12.105], [0.352, 5.656, 9.813], [2.145, 7.383, 8.156], [10.11, 0.345, 8.848], [6.969, 5.466, 11.862], [10.104, 7.777, 12.647], [3.816, 3.506, 9.809], [0.971, 0.713, 8.085], [4.201, 2.12, 6.09], [4.209, 0.537, 5.728], [8.827, 8.846, 6.181], [4.528, 1.595, 13.524], [8.729, 10.239, 9.473], [0.707, 1.694, 6.803], [6.186, 9.282, 6.161], [2.077, 8.446, 6.923], [9.853, 7.606, 6.491], [4.667, 9.713, 6.549], [1.885, 3.625, 15.313], [2.265, 2.157, 16.029], [5.844, 4.325, 11.423], [6.412, 4.51, 9.03], [0.854, 7.152, 9.121], [8.311, 0.84, 12.275], [7.365, 2.613, 7.795], [6.268, 9.011, 15.704], [4.688, 10.034, 8.137], [2.956, 10.024, 10.467], [1.023, 8.024, 10.421], [0.561, 10.057, 11.753], [1.905, 1.673, 11.829], [10.065, 7.369, 8.117], [2.804, 2.816, 5.517], [7.881, 3.848, 8.713], [5.198, 0.517, 10.89], [5.415, 0.697, 12.518], [1.689, 9.894, 7.528], [1.978, 3.761, 7.794], [10.197, 4.19, 12.047], [6.845, 1.538, 12.706], [3.549, 8.567, 6.248], [7.71, 10.076, 8.184], [2.098, 0.085, 11.775], [9.686, 4.86, 10.627], [2.926, 2.761, 8.663], [8.186, 3.61, 5.498], [1.425, 3.113, 6.409], [5.114, 8.512, 10.101], [9.562, 7.386, 14.154], [5.436, 9.609, 13.236], [4.813, 7.216, 11.001], [9.566, 1.746, 12.622], [8.187, 9.998, 13.15], [10.361, 8.669, 11.358], [9.304, 6.249, 5.755], [7.235, 2.443, 6.173], [7.643, 9.903, 6.574], [7.726, 0.898, 5.882], [8.949, 3.57, 9.892], [4.448, 6.002, 9.981], [0.268, 4.088, 5.838], [0.856, 7.983, 5.94], [8.462, 4.92, 23.449], [9.04, 8.427, 19.909], [1.918, 3.167, 23.073], [2.017, 1.12, 19.215], [8.46, 1.42, 23.445], [0.446, 10.168, 21.688], [9.833, 8.417, 21.974], [9.06, 4.181, 17.618], [7.162, 4.729, 19.428], [0.444, 3.169, 21.686], [5.721, 8.518, 17.45], [9.66, 1.685, 16.753], [9.749, 4.98, 19.861], [3.169, 10.175, 21.49], [4.445, 8.342, 19.799], [1.919, 10.168, 23.075], [1.919, 6.666, 23.069], [7.169, 6.668, 23.077], [4.444, 3.169, 18.124], [2.868, 3.142, 19.382], [4.585, 8.42, 21.971], [3.17, 10.007, 19.384], [3.213, 8.42, 23.441], [8.58, 10.299, 19.292], [8.419, 6.574, 19.339], [6.813, 6.943, 18.168], [7.166, 3.167, 23.074], [1.928, 8.439, 19.021], [8.57, 3.236, 19.35], [0.469, 5.105, 17.987], [0.77, 1.419, 23.501], [4.299, 10.123, 17.642], [3.213, 4.917, 23.44], [9.832, 1.418, 21.974], [0.863, 1.168, 17.484], [6.022, 8.422, 23.502], [5.695, 3.167, 21.683], [1.786, 10.064, 16.601], [9.618, 1.483, 19.869], [3.034, 4.766, 15.446], [5.533, 1.354, 18.045], [3.171, 6.67, 21.485], [4.333, 6.628, 17.469], [5.697, 6.67, 21.687], [4.58, 1.417, 21.974], [0.772, 4.921, 23.499], [9.869, 6.87, 17.968], [8.42, 10.168, 21.49], [7.168, 10.168, 23.074], [9.831, 4.918, 21.974], [8.463, 8.418, 23.447], [5.686, 5.004, 18.076], [0.772, 8.415, 23.5], [3.121, 6.745, 19.287], [0.62, 8.421, 17.122], [1.311, 3.282, 13.882], [9.891, 5.825, 14.326], [4.448, 1.262, 19.847], [8.582, 3.275, 14.729], [8.419, 6.668, 21.491], [0.447, 6.667, 21.68], [6.021, 4.918, 23.498], [7.291, 1.84, 18.777], [1.94, 5.12, 19.408], [4.584, 4.918, 21.969], [6.019, 1.417, 23.5], [3.166, 3.164, 21.486], [3.212, 1.42, 23.449], [4.395, 5.097, 19.815], [8.417, 3.172, 21.49], [7.405, 4.824, 13.257], [5.699, 10.169, 21.681], [9.471, 3.277, 16.18], [8.358, 5.739, 11.018], [3.794, 8.532, 13.418], [3.584, 0.521, 15.32], [10.366, 8.19, 15.334], [6.197, 4.337, 16.351], [7.974, 7.596, 14.21], [6.198, 6.876, 11.812], [3.571, 7.827, 14.999], [0.546, 4.18, 16.105], [0.585, 2.573, 12.5], [10.111, 9.958, 18.04], [1.124, 3.132, 18.329], [1.795, 6.612, 17.13], [9.12, 4.505, 13.585], [5.466, 1.509, 16.061], [3.186, 6.434, 15.999], [6.296, 3.072, 14.627], [7.043, 9.036, 14.091], [6.812, 9.887, 18.414]]}, "structure_after_r2SCAN": {"cell_angstrom": [10.5, 10.5, 29.0], "elements": "O O O Si O O Si Si O O O O O O Si O O Si Si O O O Si O O Si Si Si Si O O O Si Si O O O O O O O O O Si O Si O O O O O O Si Si Si O Si O Si O Si O O Si O Si Si O O O O O O O Hf O O O Hf O O O Hf O O O O Hf Hf Hf O Hf Hf Hf O Hf Hf O Hf O Hf Hf O O O Hf Hf O O O O O Hf O O O Hf O O O Hf Hf O Hf O Hf Hf O O O O O O O O O Hf O O O O O O O Al O Al Y O O O O O O Al O O O Al O Al Y Al O", "tags": "00101011101100111000011000001111010101111000110011001100011111110000110021212221121112122211212111211121221221111212221222212111111222112222121211111111111111111111", "positions_angstrom": [[1.993, 1.491, 9.093], [4.124, 2.274, 7.696], [2.943, 10.199, 13.103], [9.264, 4.665, 6.172], [9.116, 8.971, 10.357], [5.684, 2.677, 5.664], [4.549, 10.048, 9.79], [5.097, 4.569, 9.988], [8.208, 0.819, 10.559], [8.797, 4.752, 7.726], [3.758, 7.625, 12.019], [0.415, 5.65, 9.743], [2.145, 7.383, 8.156], [10.11, 0.345, 8.848], [7.039, 5.606, 11.75], [10.156, 7.883, 12.597], [3.825, 3.564, 9.787], [0.971, 0.713, 8.085], [4.201, 2.12, 6.09], [4.209, 0.537, 5.728], [8.827, 8.846, 6.181], [4.702, 1.85, 13.348], [8.728, 10.273, 9.454], [0.707, 1.694, 6.803], [6.186, 9.282, 6.161], [2.077, 8.446, 6.923], [9.853, 7.606, 6.491], [4.667, 9.713, 6.549], [2.269, 3.902, 15.059], [2.648, 2.442, 15.777], [5.9, 4.44, 11.418], [6.418, 4.518, 9.02], [0.854, 7.152, 9.121], [8.473, 1.04, 12.167], [7.365, 2.613, 7.795], [6.423, 9.441, 15.575], [4.688, 10.034, 8.137], [3.058, 10.102, 10.449], [1.033, 8.062, 10.386], [0.676, 10.143, 11.698], [1.992, 1.811, 11.704], [10.065, 7.369, 8.117], [2.804, 2.816, 5.517], [7.881, 3.848, 8.713], [5.302, 0.69, 10.755], [5.579, 0.937, 12.359], [1.689, 9.894, 7.528], [1.978, 3.761, 7.794], [10.27, 4.393, 11.99], [7.015, 1.764, 12.56], [3.549, 8.567, 6.248], [7.71, 10.076, 8.184], [2.192, 0.227, 11.717], [9.706, 4.925, 10.542], [2.926, 2.761, 8.663], [8.186, 3.61, 5.498], [1.425, 3.113, 6.409], [5.245, 8.628, 10.08], [9.689, 7.631, 14.146], [5.601, 9.857, 13.087], [4.877, 7.323, 10.934], [9.75, 1.92, 12.466], [8.364, 10.223, 13.073], [10.423, 8.778, 11.321], [9.304, 6.249, 5.755], [7.235, 2.443, 6.173], [7.643, 9.903, 6.574], [7.726, 0.898, 5.882], [8.962, 3.596, 9.895], [4.505, 6.079, 9.956], [0.268, 4.088, 5.838], [0.856, 7.983, 5.94], [8.964, 5.3, 23.186], [9.486, 8.804, 19.653], [2.42, 3.547, 22.81], [2.456, 1.49, 18.985], [8.962, 1.801, 23.181], [0.948, 10.548, 21.424], [10.335, 8.798, 21.711], [9.487, 4.57, 17.377], [7.626, 5.084, 19.199], [0.946, 3.55, 21.422], [6.085, 8.868, 17.364], [10.07, 2.062, 16.567], [10.223, 5.344, 19.606], [3.671, 10.555, 21.226], [4.928, 8.717, 19.503], [2.421, 10.548, 22.812], [2.421, 7.047, 22.806], [7.671, 7.048, 22.814], [4.887, 3.534, 17.891], [3.33, 3.501, 19.137], [5.087, 8.8, 21.708], [3.565, 10.366, 19.149], [3.715, 8.8, 23.178], [9.024, 10.676, 19.043], [8.876, 6.94, 19.094], [7.252, 7.302, 17.95], [7.668, 3.547, 22.81], [2.368, 8.767, 18.819], [9.026, 3.595, 19.094], [0.912, 5.445, 17.733], [1.272, 1.799, 23.238], [4.69, 10.507, 17.452], [3.715, 5.297, 23.176], [10.334, 1.798, 21.71], [1.274, 1.532, 17.263], [6.524, 8.802, 23.238], [6.197, 3.547, 21.42], [2.205, 10.382, 16.41], [10.105, 1.845, 19.599], [3.434, 5.038, 15.193], [5.977, 1.703, 17.828], [3.673, 7.05, 21.222], [4.748, 6.944, 17.249], [6.199, 7.05, 21.424], [5.082, 1.797, 21.71], [1.274, 5.301, 23.236], [10.32, 7.226, 17.752], [8.922, 10.548, 21.227], [7.67, 10.548, 22.81], [10.333, 5.299, 21.711], [8.965, 8.798, 23.184], [6.147, 5.371, 17.846], [1.274, 8.796, 23.237], [3.562, 7.082, 19.06], [1.025, 8.759, 16.89], [1.641, 3.584, 13.639], [9.997, 6.07, 14.368], [4.899, 1.638, 19.607], [8.865, 3.507, 14.563], [8.921, 7.048, 21.228], [0.949, 7.048, 21.416], [6.523, 5.298, 23.235], [7.756, 2.205, 18.512], [2.395, 5.468, 19.168], [5.086, 5.298, 21.706], [6.521, 1.798, 23.237], [3.668, 3.544, 21.223], [3.714, 1.8, 23.186], [4.866, 5.462, 19.577], [8.919, 3.552, 21.226], [7.565, 5.081, 13.155], [6.201, 10.549, 21.418], [9.844, 3.634, 15.953], [8.387, 5.847, 10.837], [3.979, 8.776, 13.255], [3.983, 0.715, 15.176], [10.59, 8.508, 15.192], [6.614, 4.67, 16.137], [8.104, 7.861, 14.241], [6.258, 6.999, 11.752], [3.891, 8.117, 14.843], [0.956, 4.485, 15.867], [0.747, 2.786, 12.409], [10.542, 10.302, 17.799], [1.587, 3.491, 18.078], [2.209, 6.933, 16.892], [9.272, 4.815, 13.486], [5.832, 1.832, 15.859], [3.598, 6.699, 15.791], [6.546, 3.354, 14.45], [7.206, 9.306, 14.002], [7.23, 10.265, 18.204]]}, "run_times": ["melt and quench of 2 cells with the learned potential PET-MAD, 64 runs (164 atoms): 2,008 to 5,995 s each on 4 vCPUs (AMD EPYC, Intel Xeon).", "r²SCAN relaxation, 128 runs (164 atoms): 88 to 833 s each on 16 vCPUs (AMD EPYC, Intel Xeon).", "HSE06 single point, 4 runs (164 atoms): 411 to 614 s each on 16 vCPUs (AMD EPYC)."]}